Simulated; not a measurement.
{"property": "migration barrier of a dopant or an impurity", "host": "W", "host_structure": "bcc", "guest": "Cu", "defect": "Cu on a site of W, paired with a vacancy of W", "definition": "The highest point of the lowest path that was found on which the guest can travel without end in at least one direction, counted from the defect's lowest form (a form is a relaxed local minimum). As for diffusion in equilibrium, the path needn't pass through that form, though a guest that starts there has to get out of it first. Only paths on which the vacancy stays within 4.5 Å of the guest's site count, so the path has any way that the vacancy needs round the guest as well as their exchange. It leaves out the energy to form the vacancy.", "method": "Plane-wave PAW DFT in our DFT code, on the host's r²SCAN lattice, with the supercell fixed and all atoms free. Forms were relaxed from many starts and joined by climbing-image elastic bands, in r²SCAN at 420 eV, in 128 sites with 2×2×2 k-points. In all it took 11 relaxations and 12 bands in r²SCAN. r²SCAN's barrier is from single points on the deciding structures, at 520 eV with 4×4×4 k-points. It has no spin polarisation. There is no zero-point, thermal, spin–orbit or added dispersion term.", "known_errors": "r²SCAN missed 10 measured activation energies of solutes in Cu and Al by 0.23 eV on average (at worst 0.56 too low). No other host was checked. The search can miss a lower form or path. A second one, with other random starts and twice the effort, moved 3 of 97 barriers by over 0.1 eV. VASP, on the same structures, came within 0.02 eV of 18 r²SCAN barriers of closed-shell defects in hosts with a gap, on average, and 0.11 at worst.", "migration_barrier_eV": {"r2SCAN": 1.94}, "r2SCAN_barrier_is_for_travel": "in all three dimensions", "highest_hop_in_which_the_guest_moves": {"top_over_the_lowest_form_eV": {"r2SCAN": 0.57}, "top_over_its_own_lower_end_in_r2SCAN_as_relaxed_eV": 0.54}, "diffusion_by_thermal_vacancies": {"about": "The activation energy is the formation energy, less the binding (positive if they attract), plus the migration barrier, all in r²SCAN.", "r2SCAN_vacancy_formation_eV": 3.67, "r2SCAN_binding_of_the_lowest_pair_eV": 0.25, "r2SCAN_activation_energy_eV": 5.36}, "directions": {"about": "These are r²SCAN's as relaxed, and those by extent count from form A. Directions and planes are in the conventional cell, and stand for their equivalents, which together may span more dimensions than one path does. All but the lowest had a lighter search, and so are upper bounds.", "r2SCAN_barriers_by_extent_of_travel_eV": {"in all three dimensions": 1.76}}, "path": {"about": "Structures and energies here are r²SCAN's as relaxed, before the final single points, and energies count from form A. A letter stands for all of a form's copies by symmetry, and a hop may be taken either way. Up to five of the lowest forms are listed, with those on the path. Other atoms than those named may lie well off their sites.", "forms": {"A": {"r2SCAN_energy_eV": 0.0, "is": "Cu on a site of W, with a site of W empty 2.7 Å from its own. Nearest to the guest are 10 W at 2.70 to 3.02 Å and 3 W at 3.23 Å."}, "B": {"r2SCAN_energy_eV": 0.35, "is": "Cu on a site of W, with a site of W empty 4.5 Å from its own. Nearest to the guest are 8 W at 2.75 to 2.76 Å and 6 W at 3.11 to 3.14 Å."}, "C": {"r2SCAN_energy_eV": 0.47, "is": "Cu on a site of W, with a site of W empty 3.2 Å from its own. Nearest to the guest are 8 W at 2.72 to 2.77 Å and 5 W at 3.12 to 3.17 Å."}}, "hops": [{"hop": 1, "between": ["A", "C"], "largest_moves": "W by 2.7 Å", "r2SCAN_energies_along_it_eV": [0.0, 0.41, 1.31, 1.76, 1.61, 1.32, 0.83, 0.47], "is_the_highest": true}, {"hop": 2, "between": ["A", "A"], "largest_moves": "Cu by 2.4 Å", "r2SCAN_energies_along_it_eV": [0.0, 0.12, 0.39, 0.54, 0.39, 0.13, 0.0]}], "a_sequence_of_hops_that_repeats": [1, 1, 2], "at_the_highest_saddle": "Nearest to the guest are 8 W at 2.64 to 2.81 Å and at least 4 W at 3.05 to 3.19 Å."}, "r2SCAN_as_relaxed_by_sites_in_the_supercell_eV": {"128": 1.76}, "structures": {"about": "The cells are the host's r²SCAN ones. The atoms are those within 4.5 Å of the guest, in Å from it, as r²SCAN relaxed them. The saddle needn't lie beside the lowest form.", "space_group": "Im-3m (229)", "conventional_cell_ang": [[3.169, 0.0, 0.0], [0.0, 3.169, 0.0], [0.0, 0.0, 3.169]], "supercell_ang": [[0.0, 12.676, 0.0], [12.676, 0.0, 0.0], [0.0, 0.0, -12.676]], "lowest_form": ["Cu 0.00 0.00 0.00", "W 1.50 1.50 1.68", "W -1.68 1.50 -1.50", "W 1.50 -1.68 -1.50", "W -1.66 1.49 1.66", "W 1.49 -1.66 1.66", "W -1.66 -1.66 -1.49", "W -1.67 -1.67 1.67", "W 3.02 -0.07 0.07", "W -0.07 3.02 0.07", "W -0.07 -0.07 -3.02", "W -0.09 -0.09 3.23", "W -3.23 -0.09 0.09", "W -0.09 -3.23 0.09", "W 3.06 3.06 0.08", "W 3.06 -0.08 -3.06", "W -0.08 3.06 -3.06", "W -0.09 3.07 3.26", "W 3.07 -0.09 3.26", "W -3.26 3.07 0.09", "W 3.07 -3.26 0.09", "W -3.26 -0.09 -3.07", "W -0.09 -3.26 -3.07"], "highest_saddle": ["Cu 0.00 0.00 0.00", "W 0.60 2.50 -0.60", "W 1.56 -1.52 -1.56", "W -1.62 -1.52 -1.55", "W 1.55 -1.52 1.62", "W -1.56 1.64 1.56", "W -1.63 -1.53 1.63", "W 1.57 1.62 1.68", "W -1.68 1.62 -1.57", "W 3.04 0.10 0.02", "W -0.02 0.10 -3.04", "W -0.04 -3.08 0.04", "W -3.19 0.05 0.04", "W -0.04 0.05 3.19", "W 3.11 0.07 -3.11", "W 3.13 -3.10 0.04", "W -0.04 -3.10 -3.13", "W -3.20 -3.11 0.04", "W -0.04 -3.11 3.20", "W 3.13 0.05 3.22", "W -3.22 0.05 -3.13"]}, "warnings_in_any_run_including_those_set_aside": {"cutoff_below_recommended": "The cutoff of 420 eV is below the recommended 500 eV."}, "run_times": ["a stretch of the search, which is many r²SCAN relaxations and elastic bands, in our DFT code, 3 runs (127 atoms): 919 to 6,701 s each on 32 vCPUs (AMD EPYC).", "r²SCAN single point, at the higher cutoff and on the finer mesh, in our DFT code, 4 runs (127 atoms): 368 to 397 s each on 16 vCPUs (AMD EPYC).", "r²SCAN single point, at the higher cutoff and on the finer mesh, in our DFT code, 4 runs (127 atoms): 619 to 727 s each on 32 vCPUs (AMD EPYC).", "r²SCAN relaxation and single point of a cell without the pair, in our DFT code, 3 runs (127 to 128 atoms): 449 to 540 s each on 16 vCPUs (AMD EPYC).", "r²SCAN relaxation and single point of a cell without the pair, in our DFT code, 3 runs (127 to 128 atoms): 595 to 646 s each on 32 vCPUs (AMD EPYC)."]}